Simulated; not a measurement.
{"formula": "C4H9ClO2S", "space_group": "P2_1/c", "property": "electric field gradients and quadrupole couplings", "method": {"name": "r²SCAN+rVV10", "program": "dft", "known_error": "In our tests on 74 crystals, 83 quadrupole couplings of various elements lay typically 10% from the measured ones, and within 25% four times in five, though small ones can be far off."}, "notes": ["The gradients are for atoms at rest. Vzz is the tensor's principal value of largest size. A coupling is the size of eQVzz/h, for the isotope's tabulated quadrupole moment Q (Stone, IAEA, INDC(NDS)-0833, 2021). A site's number counts its element's sites in the structure's order.", "Our tests had no ²H. Where water or a CH₃, NH₃ or NH₄ group turns, a measured coupling is an average, and can be far smaller.", "The remaining notes are on the crystal's structure and ground state.", "In a crystal of molecules, the gap in r²SCAN+rVV10 was typically 35 to 45% narrower than by G₀W₀ in our tests."], "structure": {"cell": {"a": 6.951, "b": 7.272, "c": 14.291, "beta": 110.34}, "sites": [["C", "4e", 0.2219, 0.2372, 0.2576], ["C", "4e", 0.2126, 0.2189, 0.5611], ["C", "4e", 0.2289, 0.5824, 0.1772], ["C", "4e", 0.2771, 0.0882, 0.0481], ["H", "4e", 0.0568, 0.2393, 0.7255], ["H", "4e", 0.047, 0.2102, 0.5458], ["H", "4e", 0.0627, 0.5657, 0.1464], ["H", "4e", 0.2333, 0.5987, 0.4473], ["H", "4e", 0.2603, 0.0924, 0.256], ["H", "4e", 0.2871, 0.2098, 0.8334], ["H", "4e", 0.2554, 0.1233, 0.5122], ["H", "4e", 0.2785, 0.6387, 0.2526], ["H", "4e", 0.2853, 0.6668, 0.129], ["O", "4e", 0.1887, 0.0324, 0.9553], ["O", "4e", 0.3937, 0.5029, 0.6154], ["S", "4e", 0.3456, 0.1396, 0.6859], ["Cl", "4e", 0.2805, 0.6534, 0.919]], "relaxed_in": "r²SCAN+rVV10", "starting_structure": "a measured one from the Crystallography Open Database"}, "values": {"sites": {"C1": {"Vzz_1e21_V_per_m2": 3.53, "asymmetry": 0.04}, "C2": {"Vzz_1e21_V_per_m2": 3.09, "asymmetry": 0.38}, "C3": {"Vzz_1e21_V_per_m2": 3.51, "asymmetry": 0.03}, "C4": {"Vzz_1e21_V_per_m2": 3.58, "asymmetry": 0.71}, "H1": {"Vzz_1e21_V_per_m2": 2.62, "asymmetry": 0.05, "isotope": "2H", "quadrupole_coupling_size_MHz": 0.181, "highest_NQR_line_MHz": 0.138}, "H2": {"Vzz_1e21_V_per_m2": 2.5, "asymmetry": 0.05, "isotope": "2H", "quadrupole_coupling_size_MHz": 0.173, "highest_NQR_line_MHz": 0.132}, "H3": {"Vzz_1e21_V_per_m2": 2.66, "asymmetry": 0.04, "isotope": "2H", "quadrupole_coupling_size_MHz": 0.184, "highest_NQR_line_MHz": 0.14}, "H4": {"Vzz_1e21_V_per_m2": 2.26, "asymmetry": 0.12, "isotope": "2H", "quadrupole_coupling_size_MHz": 0.156, "highest_NQR_line_MHz": 0.122}, "H5": {"Vzz_1e21_V_per_m2": 2.75, "asymmetry": 0.04, "isotope": "2H", "quadrupole_coupling_size_MHz": 0.19, "highest_NQR_line_MHz": 0.144}, "H6": {"Vzz_1e21_V_per_m2": 2.71, "asymmetry": 0.05, "isotope": "2H", "quadrupole_coupling_size_MHz": 0.188, "highest_NQR_line_MHz": 0.143}, "H7": {"Vzz_1e21_V_per_m2": 2.43, "asymmetry": 0.08, "isotope": "2H", "quadrupole_coupling_size_MHz": 0.168, "highest_NQR_line_MHz": 0.129}, "H8": {"Vzz_1e21_V_per_m2": 2.64, "asymmetry": 0.04, "isotope": "2H", "quadrupole_coupling_size_MHz": 0.182, "highest_NQR_line_MHz": 0.138}, "H9": {"Vzz_1e21_V_per_m2": 2.65, "asymmetry": 0.05, "isotope": "2H", "quadrupole_coupling_size_MHz": 0.183, "highest_NQR_line_MHz": 0.14}, "O1": {"Vzz_1e21_V_per_m2": 12.4, "asymmetry": 0.23, "isotope": "17O", "quadrupole_coupling_size_MHz": 7.69, "highest_NQR_line_MHz": 2.28}, "O2": {"Vzz_1e21_V_per_m2": -14.5, "asymmetry": 0.1, "isotope": "17O", "quadrupole_coupling_size_MHz": 8.96, "highest_NQR_line_MHz": 2.68}, "S": {"Vzz_1e21_V_per_m2": -18.8, "asymmetry": 0.08, "isotope": "33S", "quadrupole_coupling_size_MHz": 31.6, "highest_NQR_line_MHz": 15.8}, "Cl": {"Vzz_1e21_V_per_m2": 3.71, "asymmetry": 0.3, "Vzz_axis": "towards a neighbouring H", "isotope": "35Cl", "quadrupole_coupling_size_MHz": 7.33, "highest_NQR_line_MHz": 3.72}}}, "ground_state": {"method": "r²SCAN+rVV10", "program": "dft", "energy_above_hull_meV_per_atom": 104, "magnetic_order": "none"}, "notes_on_the_results": {"notes": ["By Löwdin's projections, Cl's p orbital along the axis of Vzz holds 1.83 electrons, and the two across it 1.93 each on average. These counts move charge from anions to cations, so they compare only between sites with like neighbours, and to about 0.03 electron. In our tests an imbalance of under 0.2 electron followed the gradient poorly."]}, "run_times": {"this_property": ["r²SCAN+rVV10 single point with electric field gradients (68 atoms, 75 k-points): 30 s on 16 vCPUs (Intel Xeon).", "r²SCAN+rVV10 single point (68 atoms, 75 k-points): 42 s on 16 vCPUs (Intel Xeon).", "Together these used 19 vCPU-minutes."]}}